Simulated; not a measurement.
{"formula": "Y6CTe2", "space_group": "P2_1/c", "property": "relaxed structure and formation energy", "method": {"name": "r²SCAN+rVV10", "program": "dft", "known_error": "On compounds with a large volume per atom in our tests, it missed measured formation enthalpies by 0.06 eV per atom and volumes by 1.7% on average. Its competing phases and elements may have used any of our builds. Put on one zero, their energies agreed within 0.13 meV per atom in nine of ten, but about one magnetic run in fifty ended in another state."}, "notes": ["A learned potential took the relaxation's first steps, and DFT finished it. No distortion of lower symmetry was looked for, except any that an order of spins or orbitals brings, so the crystal may be unstable against one.", "The values with spin–orbit coupling rest on a further run, with no atom moved and the spins started along c. All the others leave it out.", "The hull is built from a list of measured and predicted phases of these elements, in the same method. Most of those were relaxed by a learned potential and then loosely by DFT, which in a few left the potential's cell as it was.", "In our tests the cohesive energies of 22 transition metals missed by 0.4 eV per atom on average, and a compound carries its elements' errors in proportion.", "The states at the Fermi level are averaged over about 0.1 eV.", "A label such as Y1 counts that element's sites, in the structure's order.", "Our list of phases has no other structure of this formula, so none was compared."], "caution": "Some of these results are doubtful; see the notes after them.", "values": {"formation_energy_eV_per_atom": -0.825, "energy_above_hull_meV_per_atom": 50, "cohesive_energy_eV_per_atom": 5.13, "band_gap_eV": 0.0, "states_at_fermi_level_per_eV_per_atom": 0.74, "unenhanced_sommerfeld_coefficient_mJ_per_K2_per_mol_of_atoms": 1.75, "density_g_per_cm3": 5.57, "volume_Å3_per_atom": 26.52, "magnetic_order": "ferromagnetic", "kind_of_order_is_decided_in_this_method": false, "net_moment_μB_per_formula_unit": 1.47, "formation_energy_with_spin_orbit_eV_per_atom": -0.821, "band_gap_with_spin_orbit_eV": 0.0, "states_at_fermi_level_with_spin_orbit_per_eV_per_atom": 0.74, "dimensions_of_bonding": 3, "is_polar": false, "nearest_neighbours_Å": {"Y–C": 2.47, "Y–Te": 3.04}, "neighbours": {"Y1": "1 C at 2.50 Å, 3 Te (1 at 3.06, 1 at 3.11 and 1 at 3.68 Å) and 6 Y at 3.44 to 3.67 Å", "Y2": "1 C at 2.47 Å, 3 Te (1 at 3.11, 1 at 3.14 and 1 at 3.32 Å) and 7 Y at 3.30 to 3.75 Å", "Y3": "1 C at 2.53 Å, 3 Te (1 at 3.04, 1 at 3.07 and 1 at 3.20 Å) and 7 Y at 3.30 to 3.75 Å", "C": "6 Y (2 at 2.47, 2 at 2.50 and 2 at 2.53 Å) [CY₆ octahedron, angles 83 to 97°]", "Te": "9 Y at 3.04 to 3.68 Å"}, "lowest_mixture_of_other_formulas": [{"formula": "Y3CTe", "space_group": "Cmcm", "share_of_atoms": 0.556, "formation_energy_eV_per_atom": -0.928, "structure_is_by_analogy": true}, {"formula": "Y8Te3", "space_group": "C2/m", "share_of_atoms": 0.407, "formation_energy_eV_per_atom": -0.882, "structure_is_from": "the Materials Project"}, {"formula": "Y", "share_of_atoms": 0.037}], "energy_above_that_mixture_meV_per_atom": 50}, "structure": {"cell": {"a": 6.47, "b": 7.581, "c": 11.437, "beta": 121.69}, "sites": [["Y", "4e", 0.1215, 0.0221, 0.2459], ["Y", "4e", 0.1829, 0.7035, 0.0436], ["Y", "4e", 0.3657, 0.171, 0.0376], ["C", "2a", 0, 0, 0], ["Te", "4e", 0.3282, 0.1128, 0.7501]], "relaxed_in": "r²SCAN+rVV10", "before_relaxation": {"source": "a calculated one from the Alexandria database", "space_group": "P2_1/c", "cell": {"a": 6.499, "b": 7.626, "c": 11.478, "beta": 121.72}, "sites": [["Y", "4e", 0.1247, 0.0214, 0.246], ["Y", "4e", 0.1835, 0.705, 0.0432], ["Y", "4e", 0.3636, 0.1709, 0.0372], ["C", "2a", 0, 0, 0], ["Te", "4e", 0.3265, 0.111, 0.75]]}}, "notes_on_the_results": {"notes": ["Through its 1 C and 3 Te, Y1 shares a face with 1 Y, edges with 4 Y, and corners with 18 Y (Y–Te/C–Y 69 to 180°). Through its 1 C and 3 Te, Y2 shares edges with 7 Y, and corners with 15 Y (Y–Te/C–Y 69 to 180°). Through its 1 C and 3 Te, Y3 shares a face with 1 Y, edges with 5 Y, and corners with 16 Y (Y–Te/C–Y 70 to 180°).", "The formation energy is relative to hcp Y (ferromagnetic in r²SCAN+rVV10, unlike the real metal; the moments lower that metal by about 40 meV per Y atom), graphite and trigonal Te.", "The magnetic order is undecided, since the lowest states are too close to rank with confidence. DFT often gives a metal weak moments that the real one lacks, so this one's may not be real."]}, "run_times": {"relaxation_and_ground_state": ["The learned potential PET-MAD, first guess at the structure, which DFT may not use (18 atoms): 12 s on 4 vCPUs (AMD EPYC).", "r²SCAN+rVV10 single point, 12 runs: from 16 s (18 atoms, 96 k-points, light settings) to 5.3 min (36 atoms, 48 k-points, spin-polarised, light settings) on 16 vCPUs, summing to 18 min.", "r²SCAN+rVV10 relaxation, 2 runs (18 atoms, 80 k-points, 5 steps): 21 s and 2.4 min (spin-polarised) on 16 vCPUs (Intel Xeon).", "r²SCAN+rVV10 single point with band energies (18 atoms, 200 k-points, bands at 162 k-points, spin-polarised): 73 s on 16 vCPUs (AMD EPYC).", "r²SCAN+rVV10 single point with density of states (18 atoms, 40 k-points, 320-point k-mesh for the density of states, spin-polarised): 51 s on 16 vCPUs (Intel Xeon).", "r²SCAN+rVV10+SOC single point with density of states (18 atoms, 40 k-points, 320-point k-mesh for the density of states): 2.9 min on 16 vCPUs (AMD EPYC).", "Together these used 6.9 vCPU-hours."]}}